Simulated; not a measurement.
{"formula": "Zr5Al3", "space_group": "I4/mcm", "property": "orbital make-up of the electronic states", "method": {"name": "r²SCAN, with Löwdin's projections of the states", "program": "our DFT code", "known_error": "In our tests on 61 crystals, our DFT code and VASP agreed within 0.05 eV on a centre and 1 point on a share nine times in ten, but another choice of orbitals often changes a share by 10 to 60% of itself, and typically moves a centre by 0.1 eV, or by 0.3 for an early metal's d and 0.7 for a metal's p."}, "notes": ["Our DFT code projects the states on free atoms' orbitals, made orthogonal by Löwdin's method, and our own script averages over energy, so counts and shares are approximate.", "A shell's centre is the mean energy of the middle 80% of its filled states, over all its element's atoms, and its marks are the means around their 10% and 90% points. Its count includes its share of the bonds, so a formally empty shell has one too.", "Energies are from the Fermi level, and states are counted down to −17 eV. A shell may have gaps between its marks, so its centre is a mean and needn't be a level. Weight in a distant band can pull a mark far out, and the centre too.", "Densities of states are of both spins, and are converged to about 5%, except beside narrow peaks and in dips. Those at the Fermi level are averaged over about 0.1 eV, so beside a steep edge they take in its tail.", "The rest of the states lies in shells that aren't named, such as most elements' outer s, or in no orbital, as between the atoms. Most metals' empty p shells aren't projected on, so their neighbours' counts and shares take in part of that weight.", "The remaining notes are on the crystal's structure and ground state.", "r²SCAN can give a metal moments that are too large, or that the real one lacks, and can choose the wrong order."], "caution": "The crystal's structure or ground state is in some doubt; see the notes after the results.", "structure": {"cell": {"a": 11.116, "c": 5.368}, "sites": [["Zr", "4b", 0, 0.5, 0.25], ["Zr", "16k", 0.0783, 0.2193, 0], ["Al", "4a", 0, 0, 0.25], ["Al", "8h", 0.1636, 0.6636, 0]], "relaxed_in": "r²SCAN", "starting_structure": "a calculated one from the Materials Project"}, "values": {"filled_shells": {"Zr 4d": {"electrons_per_atom": 3.1, "centre_eV": -1.46, "lower_mark_eV": -3.9, "upper_mark_eV": -0.4}, "Al 3p": {"electrons_per_atom": 2.4, "centre_eV": -1.96, "lower_mark_eV": -4.4, "upper_mark_eV": -0.7}}, "states_at_the_fermi_level_per_eV_per_atom": 0.64, "mean_states_per_eV_per_atom_in_ranges_from_the_fermi_level": {"−1.5 to 0 eV": 1.07, "−0.3 to 0 eV": 0.5, "0 to 0.3 eV": 0.75, "0 to 1.5 eV": 0.74}, "shares_at_the_fermi_level_percent": {"Zr 4d": 82, "Al 3p": 10, "the rest": 8}, "states_at_the_fermi_level_per_eV_per_atom_of_its_element": {"Zr 4d": 0.83, "Al 3p": 0.17}}, "ground_state": {"method": "r²SCAN", "program": "our DFT code", "energy_above_hull_meV_per_atom": 23, "magnetic_order": "ferromagnetic", "kind_of_order_is_decided_in_this_method": false}, "notes_on_the_results": {"notes": ["Within 1.5 eV of the Fermi level the density of states, per eV and atom and averaged over about 0.1 eV, is highest (1.44) at −0.80 eV. It stays above half of that from −2.03 to −0.38 eV. Within 1.5 eV of the Fermi level it is lowest (0.46) at −0.20 eV.", "The remaining notes are on the crystal's structure and ground state.", "Learned potentials relaxed some other structures of this formula and put them higher, and DFT didn't calculate them, so one may still be lower.", "The magnetic order is undecided, since the lowest states are too close to rank with confidence."]}, "run_times": {"this_property": ["Our DFT code, r²SCAN single point with density of states (16 atoms, 8×8×8 k-mesh, 14×14×14 k-mesh for the density of states, spin-polarised): 2.0 min on 16 vCPUs (AMD EPYC)."]}}